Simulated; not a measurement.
{"material": "amorphous Ge₃₈S₆₂", "family": "infrared chalcogenide glasses", "design": {"base": "S", "second": "Ge", "second_percent": 38, "third": null, "third_percent": 0, "fourth": null, "fourth_percent": 0}, "nominal_atomic_percent": {"Ge": 38.0, "S": 62.0}, "method": "One cell of this glass, which learned potentials quenched from the melt and DFT then relaxed. One cell's values scatter about the glass's. The melts were cooled under a load, which was chosen to bring six trial glasses near their measured densities. So fast a quench leaves more disorder than a real glass has, and the composition may really crystallise or unmix. VASP then calculated the cells in r²SCAN+rVV10 at one k-point, without spin. A cell counts as relaxed if no force is over 0.15 eV/Å. A learned potential proposes how the ions follow a strain or a field, and directions in which it slides are pinned. That can leave one cell's modulus a fifth too high. The moduli are Voigt's averages, an upper bound. Neighbours are counted within 0.4 Å of the sum of their covalent radii but not across four-membered rings, and their means are over the atoms. The mean bond length averages each kind of bond's median. The formation energy is from the elements' crystals and molecules, whose runs had their own cutoff and k-meshes, with no correction. The electrons' responses are plain r²SCAN's. The spectrum is of independent electrons on a finer mesh, with the empty bands raised by HSE06's shift. Tauc's line is fitted where α is 100,000 to 400,000 per cm. The index is at 1550 nm, from that spectrum alone. The index leaves out the defects' absorption, below the Tauc gap or under 0.25 eV in r²SCAN. A nearly gapless cell's index can be a fifth from the others'.", "check_against_measurements": {"summary": "Against measurements on chalcogenide films and glasses, this method's mean error, and its root-mean-square error in a change, were: density 3% low and 4% (32 cases, and 1 with no value); Young's modulus 14% low and 20% (32 cases); index 7% high and 11% (18 cases); dielectric constant κ 4% high and 24% (8 cases, and 2 with no value); Tauc gap 22% low and 29% (27 cases). Over amorphous materials of all sorts, they were 1% high and 2% for 50 bond lengths, and 1% high and 13% for 53 coordination numbers. Between like materials the Tauc gap did no better than predicting no change. There were too few cases to judge dielectric constant κ. No formation energy or thermal conductivity was compared.", "properties": {"density": {"bar": "met", "least_change_taken_as_resolved": "10%"}, "Young's modulus": {"bar": "missed, with an error in a change of 20%, against a bar of 13% and 44% for predicting no change", "least_change_taken_as_resolved": "22%"}, "refractive index": {"bar": "missed, with an error in a change of 11%, against a bar of 3.5% and 22% for predicting no change", "least_change_taken_as_resolved": "13%"}, "mean bond length": {"bar": "missed, with an error in a change of 2.7% among films, against a bar of 2% and 22% for predicting no change", "least_change_taken_as_resolved": "4%"}, "mean coordination number": {"bar": "missed, with an error in a change of 13% (15% among films), against a bar of 10% and 69% for predicting no change", "least_change_taken_as_resolved": "17%"}}, "failed": {"Tauc gap, between like materials": "an error in a change of 29%, against a bar of 9% and 24% for predicting no change"}}, "atoms_in_the_cell": {"Ge": 38, "S": 62}, "density_g_per_cm3": 3.019, "youngs_modulus_gpa": 22.251, "mean_coordination": 2.72, "mean_bond_length_angstrom": 2.259, "formation_energy_ev_per_atom": -0.264, "static_dielectric_constant": 9.01, "refractive_index": 2.294, "tauc_gap_ev": 2.123, "bulk_modulus_gpa": 16.137, "shear_modulus_gpa": 8.759, "electronic_dielectric_constant": 5.283, "hse06_gap_between_levels_at_gamma_ev": 1.869, "failures": [], "structure_from_the_learned_potential": {"cubic_cell_side_angstrom": 13.771, "positions_angstrom": {"Ge": [[6.864, 3.013, 3.297], [0.478, 4.625, 8.088], [7.805, 4.486, 8.802], [4.679, 5.389, 4.107], [10.588, 9.117, 1.231], [1.865, 0.232, 0.259], [6.204, 0.166, 5.93], [5.491, 6.33, 11.072], [5.435, 1.622, 0.531], [13.347, 2.303, 4.722], [2.831, 8.094, 4.943], [10.311, 10.428, 11.359], [3.362, 5.149, 10.61], [8.788, 1.32, 10.469], [3.492, 2.061, 8.815], [8.534, 10.521, 3.546], [0.691, 10.703, 6.961], [11.053, 7.428, 12.282], [2.602, 8.029, 11.845], [2.852, 10.537, 0.444], [11.05, 3.886, 9.819], [10.495, 7.999, 4.553], [12.192, 4.913, 5.376], [6.683, 3.874, 6.655], [3.244, 8.153, 8.552], [4.853, 10.522, 3.661], [7.638, 12.48, 8.118], [12.812, 10.908, 8.843], [1.547, 11.008, 3.653], [10.188, 10.76, 6.657], [5.5, 12.464, 13.717], [12.627, 1.207, 1.652], [11.062, 2.593, 12.917], [11.604, 13.431, 12.202], [5.946, 5.146, 0.961], [1.49, 13.169, 9.124], [7.765, 8.181, 13.386], [1.404, 2.377, 7.519]], "S": [[9.715, 7.12, 0.646], [12.837, 1.665, 12.057], [11.931, 2.935, 6.373], [8.085, 12.981, 10.27], [3.623, 11.619, 12.497], [12.239, 0.656, 3.786], [0.993, 1.835, 1.663], [10.58, 1.763, 9.234], [11.431, 12.291, 7.725], [1.622, 8.782, 10.028], [13.621, 11.436, 5.009], [7.153, 1.278, 1.967], [5.527, 12.411, 7.564], [13.184, 4.556, 10.053], [5.12, 2.241, 7.189], [4.82, 6.608, 2.199], [1.664, 1.826, 5.389], [1.66, 8.814, 3.234], [11.234, 2.958, 1.291], [4.682, 3.204, 3.764], [5.83, 0.674, 12.4], [6.703, 11.733, 3.871], [11.697, 9.27, 9.801], [4.696, 9.858, 1.552], [13.413, 4.259, 3.645], [6.971, 5.812, 12.787], [0.033, 0.971, 8.527], [6.094, 5.858, 5.786], [0.206, 11.948, 10.471], [9.4, 1.045, 12.653], [11.193, 8.749, 6.525], [1.229, 11.738, 1.529], [7.232, 2.95, 10.338], [10.088, 11.669, 4.608], [8.388, 0.262, 6.804], [9.017, 8.346, 11.345], [2.635, 5.889, 4.864], [8.349, 10.364, 7.802], [7.753, 4.707, 2.144], [3.969, 0.186, 1.467], [3.374, 11.982, 4.416], [2.077, 5.889, 12.227], [11.899, 8.767, 2.974], [2.633, 5.655, 8.508], [11.988, 13.096, 0.703], [4.827, 8.397, 11.611], [11.832, 9.604, 13.23], [1.621, 8.794, 13.657], [9.906, 5.23, 8.472], [9.015, 10.69, 1.362], [13.251, 6.197, 6.841], [4.923, 8.817, 5.124], [10.265, 5.786, 4.694], [3.441, 2.995, 10.839], [2.409, 11.939, 7.525], [3.399, 0.116, 9.964], [8.057, 2.884, 5.159], [8.333, 8.404, 4.147], [6.794, 6.471, 9.289], [1.588, 8.571, 6.794], [4.502, 3.63, 0.258], [10.306, 4.397, 11.869]]}}, "structure_relaxed_by_dft": {"cubic_cell_side_angstrom": 13.771, "positions_angstrom": {"Ge": [[7.04, 2.987, 3.108], [0.574, 4.392, 8.084], [7.884, 4.535, 8.628], [4.942, 5.485, 4.003], [10.529, 9.229, 1.13], [1.796, 0.114, 0.192], [6.092, 0.656, 5.891], [5.402, 6.086, 11.012], [5.434, 1.572, 0.384], [13.538, 2.257, 4.784], [2.96, 8.108, 5.136], [10.121, 10.449, 11.19], [3.196, 4.905, 10.731], [8.781, 1.405, 10.413], [3.948, 1.598, 9.418], [8.494, 10.607, 3.481], [0.71, 10.61, 7.121], [10.949, 7.507, 12.139], [2.525, 7.924, 12.002], [2.814, 10.406, 0.676], [11.084, 3.964, 9.848], [10.503, 8.046, 4.43], [12.316, 4.904, 5.345], [7.003, 3.949, 6.356], [3.18, 8.182, 8.818], [4.87, 10.653, 3.881], [7.533, 12.732, 7.997], [12.631, 10.818, 8.806], [1.566, 11.02, 3.84], [10.039, 10.811, 6.564], [5.407, 12.372, 13.743], [12.666, 1.184, 1.65], [11.034, 2.58, 12.929], [11.474, 13.39, 12.222], [6.058, 5.104, 0.827], [1.276, 13.081, 9.36], [7.642, 8.219, 13.309], [1.815, 2.114, 7.712]], "S": [[9.655, 7.234, 0.566], [12.757, 1.597, 12.01], [12.053, 2.926, 6.378], [8.187, 13.042, 10.143], [3.54, 11.352, 12.636], [12.435, 0.598, 3.797], [1.022, 1.836, 1.501], [10.569, 1.872, 9.186], [11.316, 12.269, 7.688], [1.473, 8.758, 10.263], [13.639, 11.416, 5.198], [7.156, 1.196, 1.806], [5.384, 12.928, 7.645], [13.212, 4.531, 10.054], [5.291, 2.76, 6.922], [4.988, 6.642, 2.05], [1.837, 1.807, 5.444], [1.734, 8.819, 3.458], [11.233, 2.905, 1.322], [4.868, 3.309, 3.531], [5.761, 0.539, 12.274], [6.727, 11.849, 4.029], [11.423, 9.175, 9.645], [4.729, 9.95, 1.781], [13.564, 4.191, 3.638], [7.025, 5.844, 12.659], [0.032, 0.86, 8.397], [6.596, 5.965, 5.411], [13.596, 11.845, 10.537], [9.273, 1.147, 12.633], [10.994, 8.76, 6.474], [1.199, 11.666, 1.703], [7.235, 3.033, 10.191], [10.094, 11.721, 4.518], [8.366, 0.467, 6.685], [8.848, 8.383, 11.25], [2.952, 5.895, 4.992], [8.081, 10.554, 7.57], [7.935, 4.609, 1.857], [3.943, 0.187, 1.383], [3.35, 12.081, 4.613], [2.034, 5.803, 12.384], [11.89, 8.901, 2.861], [2.637, 5.643, 8.661], [11.987, 13.065, 0.716], [4.726, 8.206, 11.507], [11.74, 9.705, 13.105], [1.7, 8.569, 0.182], [9.966, 5.425, 8.6], [8.952, 10.818, 1.288], [13.388, 6.096, 6.859], [5.007, 8.936, 5.333], [10.412, 5.811, 4.549], [2.717, 2.832, 11.026], [2.393, 11.775, 7.901], [2.89, 13.653, 10.674], [8.381, 2.893, 4.864], [8.343, 8.437, 3.949], [6.567, 6.342, 9.114], [1.578, 8.489, 6.921], [4.629, 3.618, 0.002], [10.351, 4.437, 11.922]]}}, "run_times": ["melt and quench on a learned NEP in LAMMPS, and an anneal on PET-MAD-S 1.6, 6 runs (100 atoms): 1,472 to 1,489 s each on 4 vCPUs (AMD EPYC).", "r²SCAN+rVV10 relaxation in VASP, 6 runs (100 atoms): 249 to 1,315 s each on 16 vCPUs (AMD EPYC).", "r²SCAN response to a field in VASP, 4 runs (100 atoms): 915 to 2,275 s each on 16 vCPUs (AMD EPYC, Intel Xeon).", "r²SCAN+rVV10 force constants in VASP, 4 runs (100 atoms): 551 to 706 s each on 16 vCPUs (AMD EPYC, Intel Xeon).", "r²SCAN+rVV10 elastic constants in VASP, 6 runs (100 atoms): 614 to 1,241 s each on 16 vCPUs (AMD EPYC, Intel Xeon).", "HSE06 levels in VASP, 4 runs (100 atoms): 120 to 204 s each on 16 vCPUs (AMD EPYC).", "r²SCAN optical spectrum in VASP, 4 runs (100 atoms): 381 to 603 s each on 16 vCPUs (AMD EPYC)."]}